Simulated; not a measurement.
{"series": "β-Hydride elimination from nPr in Hf(nPr)Z3, in the gas", "what_changes": "the ligand Z, which stays", "about": "These values are gathered from the members' own records, and the series may have further members that aren't given here. A pair of members is compared in the methods that have both. The methods disagree on it if two put it in opposite orders, each by more than any stated margin, and it's otherwise too close to tell if one is within that margin. Signs are counted likewise. A percentage is null where the mean size is within the margin. Agreement between methods doesn't show that they're right.", "quantities": [{"quantity": "the reaction's enthalpy at 298 K, in kJ/mol", "methods_and_checks": ["Single points, in Gaussian bases, on PBE0-D3(BJ) structures, with shared vibrational and spin–orbit terms. CCSD(T) is in a triple-zeta basis, with MP2's correction to quadruple zeta. A member may never have been made. The check that follows covers only the members that are marked as within it. On 16 measured enthalpies of reductive elimination (of H2, CH4, SiH4 or a halogen, mostly from groups 13 and 14), ωB97M-V is off by a mean of 11 kJ/mol (3.7%), and passes the marks that were set beforehand."], "members": [{"member": "Hf(nPr)4 (Z = nPr, propyl)", "ωB97M-V": 117.7, "PBE0-D3(BJ)": 128.6, "r²SCAN-D4": 121.6, "ωB97M(2)": 122.3, "CCSD(T)": 117.9}, {"member": "Hf(nPr)Cl3 (Z = Cl)", "ωB97M-V": 125.2, "PBE0-D3(BJ)": 139.6, "r²SCAN-D4": 134.4, "ωB97M(2)": 131.4, "CCSD(T)": 125.8}, {"member": "Hf(nPr)(NMe2)3 (Z = NMe2, dimethylamido)", "ωB97M-V": 106.6, "PBE0-D3(BJ)": 117.9, "r²SCAN-D4": 109.5, "ωB97M(2)": 109.4, "CCSD(T)": 105.8}, {"member": "Hf(nPr)(OMe)3 (Z = OMe, methoxo)", "ωB97M-V": 104.2, "PBE0-D3(BJ)": 116.8, "r²SCAN-D4": 111.1, "ωB97M(2)": 108.4, "CCSD(T)": 105.0}], "agreement": {"margin": 4.0, "all methods": {"on_each_member's_sign": {"agree": 4, "disagree": 0}, "on_each_pair's_order": {"agree": 5, "disagree": 0, "too_close_to_tell": 1}}, "PBE0-D3(BJ) against ωB97M-V": {"on_each_member's_sign": {"agree": 4, "disagree": 0}, "on_each_pair's_order": {"agree": 5, "disagree": 0, "too_close_to_tell": 1}, "mean_difference": 12.3, "mean_absolute_difference_as_percent_of_the_mean_size": 10.8, "mean_absolute_difference_in_changes_between_members_as_percent_of_their_mean_size": 15.9}, "r²SCAN-D4 against ωB97M-V": {"on_each_member's_sign": {"agree": 4, "disagree": 0}, "on_each_pair's_order": {"agree": 5, "disagree": 0, "too_close_to_tell": 1}, "mean_difference": 5.72, "mean_absolute_difference_as_percent_of_the_mean_size": 5.0, "mean_absolute_difference_in_changes_between_members_as_percent_of_their_mean_size": 29.6}, "ωB97M(2) against ωB97M-V": {"on_each_member's_sign": {"agree": 4, "disagree": 0}, "on_each_pair's_order": {"agree": 5, "disagree": 0, "too_close_to_tell": 1}, "mean_difference": 4.45, "mean_absolute_difference_as_percent_of_the_mean_size": 3.9, "mean_absolute_difference_in_changes_between_members_as_percent_of_their_mean_size": 14.3}, "CCSD(T) against ωB97M-V": {"on_each_member's_sign": {"agree": 4, "disagree": 0}, "on_each_pair's_order": {"agree": 5, "disagree": 0, "too_close_to_tell": 1}, "mean_difference": 0.2, "mean_absolute_difference_as_percent_of_the_mean_size": 0.5, "mean_absolute_difference_in_changes_between_members_as_percent_of_their_mean_size": 7.0}}}, {"quantity": "the saddle point's enthalpy over the separate reactants at 298 K, in kJ/mol", "methods_and_checks": ["Single points, in Gaussian bases, on PBE0-D3(BJ) structures, with shared vibrational and spin–orbit terms. CCSD(T) is in a triple-zeta basis, with MP2's correction to quadruple zeta. A member may never have been made. The check that follows covers only the members that are marked as within it. A check on 9 measured activation energies (of β-hydride elimination from alkyls of B, Al and Ga, and of the decay of SiH4, Si2H6 and GeH4) missed its marks, as only 5 gave a saddle in PBE0. With ωB97M-V added for such saddles, 9 of the same cases give one, and ωB97M-V is off by a mean of 10 kJ/mol (6.3%), and most on Si2H6, whose saddle lies under its products. Its changes between like molecules are 83% off, and too few are clear for a verdict."], "members": [{"member": "Hf(nPr)4 (Z = nPr, propyl)", "note": "In enthalpy the saddle lies below the separate products, so parting those takes more than this barrier.", "ωB97M-V": 107.7, "PBE0-D3(BJ)": 114.4, "r²SCAN-D4": 107.7, "ωB97M(2)": 107.7, "CCSD(T)": 107.5}, {"member": "Hf(nPr)Cl3 (Z = Cl)", "note": "In enthalpy the saddle lies below the separate products, so parting those takes more than this barrier.", "ωB97M-V": 113.2, "PBE0-D3(BJ)": 115.7, "r²SCAN-D4": 111.9, "ωB97M(2)": 115.3, "CCSD(T)": 116.9}, {"member": "Hf(nPr)(NMe2)3 (Z = NMe2, dimethylamido)", "ωB97M-V": 137.1, "PBE0-D3(BJ)": 136.7, "r²SCAN-D4": 127.4, "ωB97M(2)": 137.3, "CCSD(T)": 138.1}, {"member": "Hf(nPr)(OMe)3 (Z = OMe, methoxo)", "ωB97M-V": 138.6, "PBE0-D3(BJ)": 138.2, "r²SCAN-D4": 129.0, "ωB97M(2)": 140.5, "CCSD(T)": 142.4}], "agreement": {"margin": 4.0, "all methods": {"on_each_member's_sign": {"agree": 4, "disagree": 0}, "on_each_pair's_order": {"agree": 4, "disagree": 0, "too_close_to_tell": 2}}, "PBE0-D3(BJ) against ωB97M-V": {"on_each_member's_sign": {"agree": 4, "disagree": 0}, "on_each_pair's_order": {"agree": 4, "disagree": 0, "too_close_to_tell": 2}, "mean_difference": 2.1, "mean_absolute_difference_as_percent_of_the_mean_size": 2.0, "mean_absolute_difference_in_changes_between_members_as_percent_of_their_mean_size": 20.8}, "r²SCAN-D4 against ωB97M-V": {"on_each_member's_sign": {"agree": 4, "disagree": 0}, "on_each_pair's_order": {"agree": 5, "disagree": 0, "too_close_to_tell": 1}, "mean_difference": -5.15, "mean_absolute_difference_as_percent_of_the_mean_size": 4.1, "mean_absolute_difference_in_changes_between_members_as_percent_of_their_mean_size": 32.1}, "ωB97M(2) against ωB97M-V": {"on_each_member's_sign": {"agree": 4, "disagree": 0}, "on_each_pair's_order": {"agree": 5, "disagree": 0, "too_close_to_tell": 1}, "mean_difference": 1.05, "mean_absolute_difference_as_percent_of_the_mean_size": 0.8, "mean_absolute_difference_in_changes_between_members_as_percent_of_their_mean_size": 6.9}, "CCSD(T) against ωB97M-V": {"on_each_member's_sign": {"agree": 4, "disagree": 0}, "on_each_pair's_order": {"agree": 5, "disagree": 0, "too_close_to_tell": 1}, "mean_difference": 2.08, "mean_absolute_difference_as_percent_of_the_mean_size": 1.8, "mean_absolute_difference_in_changes_between_members_as_percent_of_their_mean_size": 12.6}}}]}